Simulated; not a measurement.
{"formula": "Ba2SnAs2", "space_group": "P2_1/c", "property": "band gap", "method": {"name": "HSE06, without phonons or spin–orbit coupling, but for the values that name the coupling", "program": "dft", "known_error": "In our tests on 27 semiconductors to which it gave under 1 eV, HSE06 missed the measured gap by 0.2 eV on average."}, "notes": ["HSE06's band edges were sought on its k-mesh, at points where the ground state's bands lie at or near their edges, and where its own levels pointed to a narrower gap. So a place that symmetry doesn't fix is usually taken from those bands, and is only rough.", "The change that spin–orbit coupling makes to the gap is from HSE06 made self-consistent with it.", "Coordinates of k are in the reciprocal axes of the conventional cell."], "structure": {"cell": {"a": 8.941, "b": 9.79, "c": 7.849, "beta": 105.09}, "sites": [["Ba", "4e", 0.0084, 0.1351, 0.2575], ["Ba", "4e", 0.4569, 0.6584, 0.0883], ["Sn", "4e", 0.3481, 0.0544, 0.9885], ["As", "4e", 0.2203, 0.6134, 0.6629], ["As", "4e", 0.2428, 0.1144, 0.6567]], "relaxed_in": "r²SCAN+rVV10", "starting_structure": "a calculated one from the Open Quantum Materials Database"}, "values": {"band_gap_eV": 0.81, "gap_type": "indirect", "valence_top_at": "near k = (0.35, 0, −0.22)", "conduction_bottom_at": "near k = (0.27, 0, 0.4)", "least_direct_gap_eV": 0.85, "least_direct_gap_at": "near k = (0.38, 0, −0.29)", "band_gap_with_spin_orbit_eV": 0.81, "least_direct_gap_with_spin_orbit_eV": 0.84}, "ground_state": {"method": "r²SCAN+rVV10", "program": "dft", "energy_above_hull_meV_per_atom": 12, "band_gap_eV": 0.61, "band_gap_with_spin_orbit_eV": 0.61, "magnetic_order": "none"}, "notes_on_the_results": {"notes": ["At their nearest, the two edges' k-points lie 0.28 Å⁻¹ apart."]}, "run_times": {"this_property": ["HSE06 single point with band energies (20 atoms, 24 k-points, bands at 9 k-points): 31 s on 32 vCPUs (AMD EPYC).", "HSE06 single point with band energies (20 atoms, 6 k-points, bands at 3 k-points): 20 s on 16 vCPUs (AMD EPYC).", "HSE06+SOC single point with band energies (20 atoms, 6 k-points, bands at 3 k-points): 1.7 min on 32 vCPUs (AMD EPYC).", "Together these used 77 vCPU-minutes."]}}